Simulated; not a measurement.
{"formula": "MoAlSb", "space_group": "I4mm", "property": "orbital make-up of the electronic states", "method": {"name": "r²SCAN, with Löwdin's projections of the states", "program": "our DFT code", "known_error": "In our tests on 61 crystals, our DFT code and VASP agreed within 0.05 eV on a centre and 1 point on a share nine times in ten, but another choice of orbitals often changes a share by 10 to 60% of itself, and typically moves a centre by 0.1 eV, or by 0.3 for an early metal's d and 0.7 for a metal's p."}, "notes": ["Our DFT code projects the states on free atoms' orbitals, made orthogonal by Löwdin's method, and our own script averages over energy, so counts and shares are approximate.", "A shell's centre is the mean energy of the middle 80% of its filled states, over all its element's atoms, and its marks are the means around their 10% and 90% points. Its count includes its share of the bonds, so a formally empty shell has one too.", "Energies are from the Fermi level, and states are counted down to −17 eV. A shell may have gaps between its marks, so its centre is a mean and needn't be a level. Weight in a distant band can pull a mark far out, and the centre too.", "Densities of states are of both spins, and are converged to about 5%, except beside narrow peaks and in dips. Those at the Fermi level are averaged over about 0.1 eV, so beside a steep edge they take in its tail.", "The rest of the states lies in shells that aren't named, such as most elements' outer s, or in no orbital, as between the atoms. Most metals' empty p shells aren't projected on, so their neighbours' counts and shares take in part of that weight.", "These states are calculated without spin–orbit coupling, which would split Sb 5p."], "structure": {"cell": {"a": 3.453, "c": 8.577}, "sites": [["Mo", "2a", 0, 0, 0], ["Al", "2a", 0, 0, 0.3419], ["Sb", "2a", 0, 0, 0.6636]], "relaxed_in": "r²SCAN", "starting_structure": "a calculated one from the Alexandria database"}, "values": {"filled_shells": {"Mo 4d": {"electrons_per_atom": 5.7, "centre_eV": -2.37, "lower_mark_eV": -5.9, "upper_mark_eV": -0.8}, "Al 3p": {"electrons_per_atom": 2.1, "centre_eV": null, "lower_mark_eV": null, "upper_mark_eV": -1.4}, "Sb 5s": {"electrons_per_atom": 1.4, "centre_eV": -10.39, "lower_mark_eV": -12.5, "upper_mark_eV": -4.1}, "Sb 5p": {"electrons_per_atom": 3.1, "centre_eV": -4.69, "lower_mark_eV": -7.8, "upper_mark_eV": -2.0}}, "states_at_the_fermi_level_per_eV_per_atom": 0.094, "mean_states_per_eV_per_atom_in_ranges_from_the_fermi_level": {"−1.5 to 0 eV": 0.4, "−0.3 to 0 eV": 0.073, "0 to 0.3 eV": 0.084, "0 to 1.5 eV": 0.37}, "shares_at_the_fermi_level_percent": {"Mo 4d": 73, "Al 3p": 13, "Sb 5p": 11, "Sb 5s": 1, "the rest": 2}, "states_at_the_fermi_level_per_eV_per_atom_of_its_element": {"Mo 4d": 0.2, "Al 3p": 0.036, "Sb 5s": 0.001, "Sb 5p": 0.032}}, "ground_state": {"method": "r²SCAN", "program": "our DFT code", "energy_above_hull_meV_per_atom": 87, "magnetic_order": "none"}, "notes_on_the_results": {"notes": ["Part of Al 3p lies far down, among the s bands, which pull its lower mark down to −11.3 eV, and can pull its centre too, which comes out at −4.39 eV, so neither is given as a value.", "Within 1.5 eV of the Fermi level the density of states, per eV and atom and averaged over about 0.1 eV, is highest (0.98) at the upper end of that range. Within 1.5 eV of the Fermi level it is lowest (0.068) at −0.15 eV."]}, "run_times": {"this_property": ["Our DFT code, r²SCAN single point with density of states (3 atoms, 11×11×11 k-mesh, 20×20×20 k-mesh for the density of states): 21 s on 4 vCPUs (AMD EPYC)."]}}